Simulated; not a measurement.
{"formula": "K2CrHf2Se6", "space_group": "C2/m", "property": "relaxed structure and formation energy", "method": {"name": "r²SCAN+rVV10", "program": "dft"}, "notes": ["A learned potential took the relaxation's first steps, and DFT finished it. No distortion of lower symmetry was looked for, except any that an order of spins or orbitals brings, so the crystal may be unstable against one.", "The values with spin–orbit coupling rest on a further run, with no atom moved and the spins started along c. All the others leave it out.", "The hull is built from a list of measured and predicted phases of these elements, in the same method. Most of those were relaxed by a learned potential and then loosely by DFT, which in a few left the potential's cell as it was.", "In our tests the cohesive energies of 22 transition metals missed by 0.4 eV per atom on average, and a compound carries its elements' errors in proportion.", "A label such as Se1 counts that element's sites, in the structure's order.", "Our list of phases has no other structure of this formula, so none was compared.", "Its gap is called direct or indirect in the zone of the magnetic cell, which is twice as large as the crystal's primitive cell and folds its bands.", "Without a U, the gap in r²SCAN+rVV10 of a compound with moments on an open d shell can be several times too narrow.", "r²SCAN+rVV10 can choose the wrong magnetic order, or give one to a crystal that really has none.", "r²SCAN puts the magnetic metals Cr, Fe and Co too low in energy beside many of their compounds, so this crystal's energy above the hull may be too high."], "values": {"formation_energy_eV_per_atom": -1.416, "energy_above_hull_meV_per_atom": 3, "cohesive_energy_eV_per_atom": 4.61, "band_gap_eV": 0.37, "gap_is_direct": false, "least_direct_gap_eV": 0.39, "density_g_per_cm3": 5.4, "volume_Å3_per_atom": 26.84, "magnetic_order": "antiferromagnetic", "kind_of_order_is_decided_in_this_method": true, "net_moment_μB_per_formula_unit": 0.0, "formation_energy_with_spin_orbit_eV_per_atom": -1.414, "band_gap_with_spin_orbit_eV": 0.37, "dimensions_of_bonding": 3, "is_polar": false, "nearest_neighbours_Å": {"Cr–Se": 2.6, "Hf–Se": 2.65, "K–Se": 3.23}, "neighbours": {"K": "6 Se (4 at 3.23 and 2 at 3.24 Å)", "Cr": "6 Se (2 at 2.60 and 4 at 2.72 Å) [CrSe₆ octahedron]", "Hf": "6 Se (2 at 2.65, 2 at 2.68 and 2 at 2.70 Å) [HfSe₆ octahedron]", "Se1": "1 Cr at 2.60 Å, 2 Hf at 2.70 Å and 2 K at 3.24 Å", "Se2": "2 Hf at 2.65 and 2.68 Å, 1 Cr at 2.72 Å and 2 K at 3.23 Å"}, "shortest_distances_of_other_pairs_Å": {"K–K": 3.75, "Hf–Hf": 3.78, "Cr–Hf": 3.8}, "lowest_mixture_of_other_formulas": [{"formula": "KHf2Se4", "space_group": "P2_1/m", "share_of_atoms": 0.489, "formation_energy_eV_per_atom": -1.58, "structure_is_from": "our own calculations"}, {"formula": "KCr3Se5", "space_group": "C2/m", "share_of_atoms": 0.252, "formation_energy_eV_per_atom": -0.995, "structure_is_by_analogy": true}, {"formula": "K2HfSe3", "space_group": "C2/m", "share_of_atoms": 0.252, "formation_energy_eV_per_atom": -1.57, "structure_is_from": "OQMD"}, {"formula": "Cr", "share_of_atoms": 0.007}], "energy_above_that_mixture_meV_per_atom": 3}, "structure": {"cell": {"a": 6.616, "b": 11.56, "c": 8.02, "beta": 105.7}, "sites": [["K", "4g", 0, 0.1621, 0], ["Cr", "2c", 0, 0, 0.5], ["Hf", "4h", 0, 0.3288, 0.5], ["Se", "4i", 0.2661, 0, 0.3132], ["Se", "8j", 0.2396, 0.1672, 0.6988]], "relaxed_in": "r²SCAN+rVV10", "before_relaxation": {"source": "a calculated one from the Alexandria database", "space_group": "C2/m", "cell": {"a": 6.631, "b": 11.507, "c": 8.204, "beta": 105.77}, "sites": [["K", "4g", 0, 0.1666, 0], ["Cr", "2c", 0, 0, 0.5], ["Hf", "4h", 0, 0.3307, 0.5], ["Se", "4i", 0.2631, 0, 0.3119], ["Se", "8j", 0.233, 0.1632, 0.6935]]}}, "notes_on_the_results": {"notes": ["Through its 6 Se, Cr shares edges with 6 Hf. Through its 6 Se, Hf shares edges with 3 Cr and 3 Hf. That count leaves out K.", "The formation energy is relative to bcc K, antiferromagnetic bcc Cr, hcp Hf and trigonal Se."], "on_the_method": {"known_error": "On compounds with a large volume per atom in our tests, it missed measured formation enthalpies by 0.06 eV per atom and volumes by 1.7% on average. Its competing phases and elements may have used any of our builds. Put on one zero, their energies agreed within 0.13 meV per atom in nine of ten, but about one magnetic run in fifty ended in another state."}}, "run_times": {"relaxation_and_ground_state": ["The learned potential PET-OMat, first guess at the structure, which DFT may not use (11 atoms): 6 s on 4 vCPUs (AMD EPYC).", "r²SCAN+rVV10 single point, 4 runs (11 atoms, spin-polarised): from 21 s (45 k-points, light settings) to 22 s (48 k-points, light settings) on 4 vCPUs (Intel Xeon), summing to 87 s.", "r²SCAN+rVV10 single point, 11 runs (spin-polarised): from 9 s (11 atoms, 60 k-points, light settings) to 33 s (11 atoms, 192 k-points) on 16 vCPUs, summing to 3.6 min.", "r²SCAN+rVV10 relaxation (11 atoms, 180 k-points, spin-polarised, 6 steps): 65 s on 16 vCPUs (Intel Xeon).", "r²SCAN+rVV10 single point with band energies, 4 runs (22 atoms, spin-polarised): from 37 s (30 k-points, bands at 9 k-points) to 2.2 min (80 k-points, bands at 78 k-points) on 16 vCPUs (Intel Xeon), summing to 5.2 min.", "r²SCAN+rVV10+SOC single point with band energies (22 atoms, 30 k-points, bands at 9 k-points): 1.9 min on 16 vCPUs (Intel Xeon).", "Together these used 3.2 vCPU-hours."]}}